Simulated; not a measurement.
{"formula": "ZnSb2Te", "space_group": "R3m", "property": "a calculation that gave no result", "of": {"calculation": "an absorption spectrum with spin–orbit coupling", "settings": {"gap": "HSE06", "wavelength": 589, "thickness": 500}}, "method": {"name": "an absorption spectrum with spin–orbit coupling, for the crystal as relaxed in r²SCAN+rVV10", "program": "dft"}, "notes": ["The remaining notes are on the crystal's structure and ground state.", "The ground state's two gaps alone don't show whether spin–orbit coupling has inverted the bands.", "Without spin–orbit coupling, a narrow gap in r²SCAN+rVV10 of a compound of Sb, Te, Hg or Tl can be too wide as well as too narrow."], "structure": {"cell": {"a": 4.241, "c": 23.973}, "sites": [["Zn", "3a", 0, 0, 0], ["Sb", "3a", 0, 0, 0.1126], ["Sb", "3a", 0, 0, 0.8432], ["Te", "3a", 0, 0, 0.6296]], "relaxed_in": "r²SCAN+rVV10", "starting_structure": "a calculated one from the Alexandria database"}, "ground_state": {"method": "r²SCAN+rVV10", "program": "dft", "energy_above_hull_meV_per_atom": 89, "magnetic_order": "none"}, "notes_on_the_results": {"notes": ["With spin–orbit coupling r²SCAN's bands have no gap, against 0.11 eV without it, and a metal's spectrum with the coupling hasn't been set up here."]}, "run_times": {"this_calculation": ["r²SCAN single point, 2 runs (4 atoms): 6 s (81 k-points) and 10 s (392 k-points) on 4 vCPUs (AMD EPYC).", "r²SCAN single point with band energies, 4 runs (4 atoms, 242 k-points): from 10 s (bands at 50 k-points) to 23 s (bands at 151 k-points) on 4 vCPUs (AMD EPYC), summing to 61 s.", "r²SCAN+SOC single point with band energies (4 atoms, 196 k-points, with a search for the band edges over many further k-points): 8 s on 16 vCPUs (AMD EPYC).", "Together these used 7.3 vCPU-minutes."]}}